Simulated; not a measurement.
{"series": "Core levels after a step on β-Si₃N₄(0001) with 6.0 NH₂ and 6.0 NH per nm²: first MoF₆ binds at N–H and loses F as HF; and in this step HY replaces the grafted group's F with Y, releasing HF", "what_changes": "the molecule HY", "about": "These values are gathered from the members' own records, and the series may have further members that aren't given here. A pair of members is compared in the methods that have both. The methods disagree on it if two put it in opposite orders, each by more than any stated margin, and it's otherwise too close to tell if one is within that margin. Signs are counted likewise. A percentage is null where the mean size is within the margin. Agreement between methods doesn't show that they're right.", "quantities": [{"quantity": "Mo 3d5/2 binding energy from the clean face's vacuum level, in eV", "methods_and_checks": ["Plane-wave PAW DFT in VASP 6.6.1, as the difference of total energies with and without a core hole, corrected on a surface for the hole's periodic images. Each functional takes the same structure, which r²SCAN+rVV10 in our DFT code relaxed, mostly from a learned potential's proposal. Each element's binding energies are tied to one measured line, so the functionals' agreement on their size shows little, and it's their changes between members that test them. The runs have a frozen core, and on our test molecules r²SCAN's 2p shifts of Al, Si, P and S were on average 6 to 7% larger than all-electron PySCF's, by up to 0.6 eV, and some metals' were off by as large a share or more. A small shift whose initial- and final-state parts nearly cancel can be off by a larger one. A member with unlike atoms of an element gives the sort that its note names. Unless the quantity names an element, that atom can be of another element from one member to the next, as the one that binds comes first. Outside metals each face has its own zero, its vacuum level, so a change of binding energy between faces includes that of their potentials, and spectra wouldn't show it as it stands. Members can differ in their site and coverage, and their own records have the known errors."], "members": [{"member": "NH₃", "note": "3d5/2 of Mo in F4H2MoN, bonded to 4 F and N, and to N of the surface; its own record has a doubt; its sort is unchecked against measurements. Its energy was slow to settle, probably as electrons drifted into a level that the hole pulls down, so every functional's value may include some or all of that transfer.", "r²SCAN": 235.75, "HSE06": 236.61, "PBEsol": 235.28}, {"member": "N₂H₄", "note": "3d5/2 of Mo in F4H3MoN2, bonded to 4 F and N, and to N of the surface; its own record has a doubt; its sort is unchecked against measurements. Its energy was slow to settle, probably as electrons drifted into a level that the hole pulls down, so every functional's value may include some or all of that transfer.", "r²SCAN": 235.22, "HSE06": 235.97, "PBEsol": 234.78}], "agreement": {"margin": 0.1, "all methods": {"on_each_member's_sign": {"agree": 2, "disagree": 0}, "on_each_pair's_order": {"agree": 1, "disagree": 0}}, "HSE06 against r²SCAN": {"on_each_member's_sign": {"agree": 2, "disagree": 0}, "on_each_pair's_order": {"agree": 1, "disagree": 0}, "mean_difference": 0.805, "mean_absolute_difference_as_percent_of_the_mean_size": 0.3, "mean_absolute_difference_in_changes_between_members_as_percent_of_their_mean_size": 20.8}, "PBEsol against r²SCAN": {"on_each_member's_sign": {"agree": 2, "disagree": 0}, "on_each_pair's_order": {"agree": 1, "disagree": 0}, "mean_difference": -0.455, "mean_absolute_difference_as_percent_of_the_mean_size": 0.2, "mean_absolute_difference_in_changes_between_members_as_percent_of_their_mean_size": 5.7}}}, {"quantity": "F 1s binding energy from the clean face's vacuum level, in eV", "methods_and_checks": ["Plane-wave PAW DFT in VASP 6.6.1, as the difference of total energies with and without a core hole, corrected on a surface for the hole's periodic images. Each functional takes the same structure, which r²SCAN+rVV10 in our DFT code relaxed, mostly from a learned potential's proposal. Each element's binding energies are tied to one measured line, so the functionals' agreement on their size shows little, and it's their changes between members that test them. The runs have a frozen core, and on our test molecules r²SCAN's 2p shifts of Al, Si, P and S were on average 6 to 7% larger than all-electron PySCF's, by up to 0.6 eV, and some metals' were off by as large a share or more. A small shift whose initial- and final-state parts nearly cancel can be off by a larger one. A member with unlike atoms of an element gives the sort that its note names. Unless the quantity names an element, that atom can be of another element from one member to the next, as the one that binds comes first. Outside metals each face has its own zero, its vacuum level, so a change of binding energy between faces includes that of their potentials, and spectra wouldn't show it as it stands. Members can differ in their site and coverage, and their own records have the known errors."], "members": [{"member": "NH₃", "note": "1s of F in F4H2MoN, bonded to Mo; the mean of 1 at 686.94 and 3 at 687.73 in r²SCAN; its own record has a doubt; its sort is unchecked against measurements. At least one line's energy was slow to settle, probably as electrons drifted into a level that the hole pulls down, so every functional's value may include some or all of that transfer.", "r²SCAN": 687.53, "HSE06": 687.47, "PBEsol": 687.58}, {"member": "N₂H₄", "note": "1s of F in F4H3MoN2, bonded to Mo; the mean of 1 at 687.12 and 3 at 687.36 in r²SCAN; its sort is unchecked against measurements", "r²SCAN": 687.3, "HSE06": 687.21, "PBEsol": 687.35}], "agreement": {"margin": 0.1, "all methods": {"on_each_member's_sign": {"agree": 2, "disagree": 0}, "on_each_pair's_order": {"agree": 1, "disagree": 0}}, "HSE06 against r²SCAN": {"on_each_member's_sign": {"agree": 2, "disagree": 0}, "on_each_pair's_order": {"agree": 1, "disagree": 0}, "mean_difference": -0.075, "mean_absolute_difference_as_percent_of_the_mean_size": 0.0, "mean_absolute_difference_in_changes_between_members_as_percent_of_their_mean_size": 13.0}, "PBEsol against r²SCAN": {"on_each_member's_sign": {"agree": 2, "disagree": 0}, "on_each_pair's_order": {"agree": 1, "disagree": 0}, "mean_difference": 0.05, "mean_absolute_difference_as_percent_of_the_mean_size": 0.0, "mean_absolute_difference_in_changes_between_members_as_percent_of_their_mean_size": 0.0}}}, {"quantity": "N 1s binding energy from the clean face's vacuum level, in eV", "methods_and_checks": ["Plane-wave PAW DFT in VASP 6.6.1, as the difference of total energies with and without a core hole, corrected on a surface for the hole's periodic images. Each functional takes the same structure, which r²SCAN+rVV10 in our DFT code relaxed, mostly from a learned potential's proposal. Each element's binding energies are tied to one measured line, so the functionals' agreement on their size shows little, and it's their changes between members that test them. The runs have a frozen core, and on our test molecules r²SCAN's 2p shifts of Al, Si, P and S were on average 6 to 7% larger than all-electron PySCF's, by up to 0.6 eV, and some metals' were off by as large a share or more. A small shift whose initial- and final-state parts nearly cancel can be off by a larger one. A member with unlike atoms of an element gives the sort that its note names. Unless the quantity names an element, that atom can be of another element from one member to the next, as the one that binds comes first. Outside metals each face has its own zero, its vacuum level, so a change of binding energy between faces includes that of their potentials, and spectra wouldn't show it as it stands. Members can differ in their site and coverage, and their own records have the known errors."], "members": [{"member": "NH₃", "note": "1s of N in F4H2MoN, bonded to 2 H and Mo; its own record has a doubt; its sort is unchecked against measurements. Its energy was slow to settle, probably as electrons drifted into a level that the hole pulls down, so every functional's value may include some or all of that transfer.", "r²SCAN": 401.91, "HSE06": 402.0, "PBEsol": 401.94}, {"member": "N₂H₄", "note": "1s of N in F4H3MoN2, bonded to H, N and Mo; its own record has a doubt; its sort is unchecked against measurements. Its energy was slow to settle, probably as electrons drifted into a level that the hole pulls down, so every functional's value may include some or all of that transfer.", "r²SCAN": 403.04, "HSE06": 403.1, "PBEsol": 403.11}], "agreement": {"margin": 0.1, "all methods": {"on_each_member's_sign": {"agree": 2, "disagree": 0}, "on_each_pair's_order": {"agree": 1, "disagree": 0}}, "HSE06 against r²SCAN": {"on_each_member's_sign": {"agree": 2, "disagree": 0}, "on_each_pair's_order": {"agree": 1, "disagree": 0}, "mean_difference": 0.075, "mean_absolute_difference_as_percent_of_the_mean_size": 0.0, "mean_absolute_difference_in_changes_between_members_as_percent_of_their_mean_size": 2.7}, "PBEsol against r²SCAN": {"on_each_member's_sign": {"agree": 2, "disagree": 0}, "on_each_pair's_order": {"agree": 1, "disagree": 0}, "mean_difference": 0.05, "mean_absolute_difference_as_percent_of_the_mean_size": 0.0, "mean_absolute_difference_in_changes_between_members_as_percent_of_their_mean_size": 3.5}}}, {"quantity": "shift from the substrate's own line, of a surface atom that the species has changed, in eV", "methods_and_checks": ["Plane-wave PAW DFT in VASP 6.6.1, as the difference of total energies with and without a core hole, corrected on a surface for the hole's periodic images. Each functional takes the same structure, which r²SCAN+rVV10 in our DFT code relaxed, mostly from a learned potential's proposal. Each element's binding energies are tied to one measured line, so the functionals' agreement on their size shows little, and it's their changes between members that test them. The runs have a frozen core, and on our test molecules r²SCAN's 2p shifts of Al, Si, P and S were on average 6 to 7% larger than all-electron PySCF's, by up to 0.6 eV, and some metals' were off by as large a share or more. A small shift whose initial- and final-state parts nearly cancel can be off by a larger one. A member with unlike atoms of an element gives the sort that its note names. Unless the quantity names an element, that atom can be of another element from one member to the next, as the one that binds comes first. Outside metals each face has its own zero, its vacuum level, so a change of binding energy between faces includes that of their potentials, and spectra wouldn't show it as it stands. Members can differ in their site and coverage, and their own records have the known errors."], "members": [{"member": "NH₃", "note": "1s of surface N bonded to Si, and to Mo of the species; its own record has a doubt; its sort is unchecked against measurements. Its energy was slow to settle, probably as electrons drifted into a level that the hole pulls down, so every functional's value may include some or all of that transfer.", "HSE06": 0.57, "PBEsol": 0.36}, {"member": "N₂H₄", "note": "1s of surface N bonded to Si, and to Mo of the species; its sort is unchecked against measurements", "r²SCAN": 0.25, "HSE06": 0.4, "PBEsol": 0.27}]}]}